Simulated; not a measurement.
{"formula": "PbYF5", "space_group": "C2/c", "property": "effective masses", "method": {"name": "r²SCAN without spin–orbit coupling or phonons, as the bare bands' conductivity masses, averaged over each edge's carriers at 300 K", "program": "The DFT code and BoltzTraP2 26.3.1"}, "notes": ["A carrier's mass is the harmonic mean over directions.", "The distance to the next band is the least at one k-point, among the states within 0.1 eV of the edge.", "Spin–orbit coupling on its heavy atoms can change the masses markedly.", "Coordinates of k are in the reciprocal axes of the conventional cell.", "The remaining notes are on the crystal's structure and ground state.", "The gap of a halide in r²SCAN is typically 25 to 35% too narrow, by our tests.", "With spin–orbit coupling a gap in r²SCAN is usually too narrow, so it needn't be nearer the real one than the gap without."], "caution": "Some of these results are doubtful; see the notes after them.", "structure": {"cell": {"a": 4.306, "b": 15.825, "c": 5.759, "beta": 93.11}, "sites": [["Pb", "4e", 0, 0.1767, 0.25], ["Y", "4e", 0, 0.4249, 0.25], ["F", "4e", 0, 0.8781, 0.25], ["F", "8f", 0.0087, 0.3108, 0.0049], ["F", "8f", 0.2313, 0.4626, 0.5989]], "relaxed_in": "r²SCAN", "starting_structure": "a calculated one from the Alexandria database"}, "values": {"electron_mass_mₑ": 0.81, "electron_masses_by_direction_mₑ": {"at 18° from c": 0.63, "at 18° from the normal to the bc plane": 0.84, "along b": 1.1}, "electron_density_of_states_mass_mₑ": 1.3, "effective_density_of_conduction_states_at_300_K_per_cm3": 3.6e+19, "conduction_bottom_at": "near k = (0.03, 0.92, 0.36)", "distance_to_the_next_conduction_band_eV": 0.11, "hole_mass_mₑ": 4.0, "hole_masses_by_direction_mₑ": {"at 18° from [10−1]": 2.4, "along b": 5.8, "at 2° from [101]": 6.4}, "hole_density_of_states_mass_mₑ": 6.1, "effective_density_of_valence_states_at_300_K_per_cm3": 3.8e+20, "valence_top_at": "near k = (0.43, 1, 0.4)", "distance_to_the_next_valence_band_eV": 0.02}, "ground_state": {"method": "r²SCAN", "program": "dft", "energy_above_hull_meV_per_atom": 20, "magnetic_order": "none"}, "notes_on_the_results": {"on_the_method": {"known_error": "We have no test on bands as narrow as its holes', whose masses depend strongly on the functional, and whose real carriers often hop as small polarons."}}, "run_times": {"this_property": ["r²SCAN single point with band energies, 5 runs (14 atoms, 48 k-points): from 9 s (bands at 92 k-points) to 18 s (bands at 320 k-points) on 16 vCPUs (Intel Xeon), summing to 69 s.", "r²SCAN single point with band energies (14 atoms, 48 k-points, bands at 2 k-points): 11 s on 4 vCPUs (Intel Xeon).", "BoltzTraP2, band interpolation and Boltzmann transport (14 atoms, 4 bands, 584 irreducible k-points): 7 s on 4 vCPUs (AMD EPYC).", "Together these used 20 vCPU-minutes."]}}